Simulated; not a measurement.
{"material": "CrSi on InGaP₂(001)", "family": "semiconductors under one contact", "design": {"semiconductor": "InGaP2", "face": "(001)", "contact": "CrSi"}, "name": "CrSi on InGaP₂(001)", "semiconductor": "InGaP2", "semiconductor_face": "(001)", "contact": "CrSi", "contact_structure": "FeSi type", "contact_space_group": "P2_13", "spin": "parallel moments", "terminating_element": null, "segregated_element": null, "method": "Periodic cells of alternating semiconductor and contact, each with two interfaces and its own orientation of the contact, which takes the strain. The learned potential PET-MAD chose each cell's endings and arrangement. Our DFT code then relaxed all but the semiconductor's middle in r²SCAN (PAW, 480 eV). A barrier joins r²SCAN's Fermi level to the bulk's HSE06 band edges through the electrostatic potential in that middle, with spin–orbit coupling in the valence edge. It and the interface energy are means of the cell's two interfaces. The interface energy is against the bulk semiconductor and the strained contact, whose strain energy is the learned potential's, at the chemical potentials given, which are in the middle of any range that is left free, and against the pure element for any added atoms. That with no reservoir has each cell at the potentials that favour it least, of those that the two crystals allow with the difference between the two mixed elements held as given. A relaxation has settled once its forces are under 0.12 eV/Å and the next step promises under 0.03 eV, or once they are under 0.35 eV/Å and two steps have gained under 0.03 eV.", "check_against_measurements": {"summary": "The calculated electron barriers were compared with 84 published values, for cleanly laid metals and a few silicides on 16 semiconductors, and their difference between two semiconductors under one contact was 0.42 eV off (root mean square), or 0.38 eV without two partly finished cases. Diamond, SiC, GaN and ZnO were then set aside, as their barriers had been 0.6 to 1.2 eV off in separate checks of changing the contact, and on the other eleven it was 0.30 eV off, against 0.58 eV for predicting none, with barriers that were 0.16 eV too low on average, and nearly 0.4 eV on ZnS, ZnTe and CdTe. The difference between two contacts on one III–V crystal was worse than predicting none, and so was that between two nitrides or other such compounds on Si or Ge. On Ge, counting a later comparison, six of the seven contacts that were calculated under 0.35 eV measure 0.49 to 0.60. The ordered alloys, InAs, GaSb, AlSb, AlP, BP, BAs, BeTe, CdSe, the polar faces of CdS, compound contacts on any of these but Si and Ge, hole barriers, interface energies and the effect of changing the face are unchecked.", "properties": {"electron barrier": {"bar": "missed, with an error in a change of 0.42 eV, against a bar of 0.40 and 1.50 for predicting no change, once two partly finished cases are counted", "least_change_taken_as_resolved": "0.45 eV"}}, "failed": {"a barrier's change between two contacts on one III–V crystal": "an error in a change of 0.22 eV, against a bar of 0.40 and 0.17 for predicting no change", "a barrier's change between two nitrides or other such compounds on Si or Ge": "an error in a change of 0.36 eV, against a bar of 0.40 and 0.26 for predicting no change"}}, "notes": ["with one cell, the barrier is that of the arrangement found, and another search could give a different one", "every interface is clean and at 0 K; the search lets the outer 3 to 4 Å of each crystal mix, which for a reactive metal can take up most or all of the contact, as that may be only 11 Å thick", "the search is short and can miss the lowest arrangement, and the barriers have no image lowering or band bending", "the k-mesh is shifted to leave out the zone's centre, so states at a band's very edge aren't sampled; a negative barrier means that the Fermi level lies in the band, and its size is rough", "VASP supplied the band edges' small steps from the k-mesh to the true extrema, and the spin–orbit shift", "the two mixed elements' chemical potentials differ as the energies of formation of InP and GaP do, or as nearly as the contact allows", "the learned potential has no spin; in r²SCAN the moments were set parallel and no other order was tried, though the real crystal may be antiferromagnetic or nonmagnetic", "InGaP₂ is an ordered crystal, which stands for the alloy with equal parts"], "caution": "Some of these results are doubtful; see the notes after them.", "electron_barrier_eV": 0.81, "hole_barrier_eV": 0.92, "hse06_band_gap_eV": 1.73, "interface_energy_J_per_m2": 1.53, "interface_energy_with_no_reservoir_J_per_m2": 1.77, "values_are": "means over the cells", "cells_without_a_result": 1, "barrier_standard_error_eV": 0.14, "barrier_standard_error_is": "from the 0.14 eV by which such a contact's cells usually scatter", "chemical_potentials_against_the_elements_eV": {"In": -0.35, "Ga": -0.64, "P": -0.35, "Cr": -0.29, "Si": -0.29}, "cells": [{"contact_face": "(100)", "contact_strains_percent": [-2.6, -2.6], "area_angstrom2": 80.1, "formula": "Cr48Ga20In20P46Si47", "electron_barrier_eV": 0.81, "hole_barrier_eV": 0.92, "interface_energy_J_per_m2": 1.53, "k_mesh": [4, 4, 1], "largest_force_eV_per_angstrom": 1.843, "relaxation_settled": false, "thickest_mixed_layer_angstrom": 0.4, "contact_atoms": 95, "contact_atoms_over_3.6_angstrom_from_the_semiconductors": 62, "structure_from_the_learned_potential": {"lattice_angstrom": [[4.002, 8.004, 0.0], [-8.004, 4.002, 0.0], [-1.774, 5.385, 38.072]], "species": ["Si", "Si", "Si", "Cr", "Si", "Cr", "Cr", "Cr", "Cr", "Cr", "Si", "Cr", "Si", "Cr", "Si", "Si", "Cr", "P", "Si", "Si", "Si", "Cr", "Cr", "Cr", "P", "P", "P", "P", "In", "In", "In", "In", "In", "P", "P", "P", "P", "P", "Ga", "Ga", "Ga", "Ga", "Ga", "P", "P", "P", "P", "P", "In", "In", "In", "In", "In", "P", "P", "P", "P", "P", "Ga", "Ga", "Ga", "Ga", "Ga", "P", "P", "P", "P", "P", "In", "In", "In", "In", "In", "P", "P", "P", "P", "P", "Ga", "Ga", "Ga", "Ga", "Ga", "P", "P", "P", "P", "P", "In", "In", "In", "In", "In", "P", "P", "P", "P", "P", "Ga", "Ga", "Ga", "Ga", "Ga", "P", "P", "P", "P", "P", "P", "Cr", "Cr", "Cr", "Cr", "Si", "Si", "Si", "Si", "Si", "Si", "Si", "Cr", "Si", "Cr", "Cr", "Cr", "Cr", "Si", "Cr", "Cr", "Si", "Si", "Si", "Cr", "Si", "Si", "Si", "Si", "Cr", "Cr", "Cr", "Cr", "Cr", "Cr", "Cr", "Cr", "Si", "Si", "Si", "Si", "Si", "Si", "Si", "Si", "Cr", "Cr", "Cr", "Cr", "Cr", "Cr", "Cr", "Cr", "Si", "Si", "Si", "Si", "Si", "Si", "Si", "Si", "Cr", "Cr", "Cr", "Cr", "Cr", "Cr", "Cr", "Cr", "Si", "Si", "Si", "Si"], "cartesian_positions_angstrom": [[-4.168, 8.838, -15.042], [-0.151, 6.694, -14.935], [-2.145, 2.66, -14.909], [-4.692, 2.87, -14.917], [-6.105, 4.775, -14.821], [1.377, 4.851, -14.873], [-0.6, 0.816, -14.834], [-2.79, 6.933, -14.768], [-2.83, 4.409, -13.633], [-0.861, 8.439, -13.62], [-0.479, 4.342, -13.611], [3.138, 6.495, -13.554], [1.487, 8.426, -13.583], [1.122, 2.518, -13.468], [-2.428, 10.415, -13.406], [-4.511, 6.214, -13.357], [-3.172, 8.232, -12.837], [-5.589, 8.407, -12.811], [-1.649, 6.236, -12.767], [-3.806, 2.342, -12.734], [-7.613, 4.421, -12.602], [0.8, 6.348, -12.485], [-1.353, 2.377, -12.441], [-5.211, 4.213, -12.267], [2.463, 7.946, -11.502], [0.61, 3.86, -11.433], [-2.942, 4.138, -11.4], [-1.162, 7.906, -11.331], [-1.886, 10.481, -10.2], [-5.988, 5.754, -10.131], [1.862, 5.932, -9.81], [-1.972, 2.058, -9.761], [-2.054, 5.964, -9.702], [-3.926, 9.985, -8.517], [-0.071, 10.029, -8.355], [0.106, 1.966, -8.337], [-4.129, 6.081, -8.305], [-0.045, 5.98, -8.179], [-4.014, 4.031, -7.032], [-3.978, 8.064, -7.054], [-0.001, -0.044, -7.083], [0.032, 3.934, -6.965], [-0.014, 8.059, -6.988], [-6.019, 3.988, -5.728], [2.042, 4.015, -5.705], [2.016, 8.001, -5.734], [-2.005, 3.992, -5.718], [-2.012, 8.017, -5.708], [-2.001, 10.005, -4.164], [-6.003, 6.003, -4.164], [2.001, 6.003, -4.164], [-2.001, 2.001, -4.164], [-2.001, 6.003, -4.164], [0.0, 10.005, -2.616], [-4.002, 6.003, -2.616], [-4.002, 10.005, -2.616], [0.0, 2.001, -2.616], [0.0, 6.003, -2.616], [-4.002, 4.002, -1.308], [-4.002, 8.004, -1.308], [0.0, 0.0, -1.308], [0.0, 4.002, -1.308], [0.0, 8.004, -1.308], [-6.003, 4.002, 0.0], [2.001, 4.002, 0.0], [2.001, 8.004, 0.0], [-2.001, 4.002, 0.0], [-2.001, 8.004, 0.0], [-2.001, 10.005, 1.549], [-6.003, 6.003, 1.549], [2.001, 6.003, 1.549], [-2.001, 2.001, 1.549], [-2.001, 6.003, 1.549], [0.0, 10.005, 3.098], [-4.002, 6.003, 3.098], [-4.002, 10.005, 3.098], [0.0, 2.001, 3.098], [0.0, 6.003, 3.098], [-4.002, 4.002, 4.406], [-4.002, 8.004, 4.406], [0.0, 0.0, 4.406], [0.0, 4.002, 4.406], [0.0, 8.004, 4.406], [-6.011, 4.012, 5.694], [2.02, 4.058, 5.746], [2.011, 7.958, 5.73], [-2.002, 4.014, 5.71], [-2.015, 7.957, 5.697], [-2.01, 9.976, 7.181], [-6.011, 6.03, 7.23], [-2.066, 1.988, 7.222], [-1.963, 6.002, 7.31], [1.977, 6.017, 7.402], [-0.066, 2.34, 8.717], [-4.013, 5.618, 8.74], [-0.062, 9.649, 8.746], [-3.888, 10.311, 8.862], [-0.027, 6.074, 8.986], [-7.713, 4.421, 9.886], [-4.153, 3.549, 10.011], [-0.284, 4.134, 10.293], [0.073, 7.946, 10.483], [-4.099, 7.055, 10.559], [-3.203, 9.2, 10.657], [-5.91, 4.228, 11.36], [1.571, 3.799, 11.757], [3.062, 7.973, 11.818], [-2.83, 2.618, 11.851], [-2.416, 5.958, 11.88], [-3.099, 10.33, 12.644], [-1.05, 4.162, 12.747], [-5.022, 6.122, 12.751], [0.975, 8.372, 12.791], [-1.51, 8.404, 12.829], [2.465, 6.205, 13.023], [0.475, 2.226, 13.065], [-3.513, 4.33, 13.238], [0.121, 6.113, 13.69], [-3.912, 8.146, 13.738], [-5.905, 4.06, 13.81], [-4.325, 2.182, 13.91], [-1.827, 2.138, 13.978], [1.588, 4.245, 13.949], [-0.415, 0.238, 14.026], [-2.325, 6.368, 14.061], [-0.666, 7.801, 15.106], [-2.222, 9.804, 15.163], [-4.588, 9.866, 15.2], [-6.578, 5.816, 15.209], [1.733, 7.787, 15.235], [-4.22, 5.828, 15.25], [-0.219, 3.777, 15.258], [-2.602, 3.863, 15.335], [-3.627, 1.888, 16.184], [-1.614, 5.941, 16.282], [-7.585, 3.924, 16.241], [-5.631, 7.935, 16.187], [-3.151, 7.859, 16.251], [-5.059, 3.786, 16.24], [0.884, 5.808, 16.235], [-1.123, 1.768, 16.309], [1.061, 8.177, 17.529], [-0.949, 4.163, 17.544], [-2.923, 10.148, 17.508], [-4.949, 6.21, 17.536], [-1.317, 8.256, 17.56], [-3.343, 4.294, 17.657], [2.676, 6.271, 17.568], [0.678, 2.265, 17.594], [0.075, 6.1, 18.504], [-1.945, 2.092, 18.522], [-3.935, 8.114, 18.539], [-5.93, 4.099, 18.496], [-4.451, 2.233, 18.566], [-2.426, 6.285, 18.598], [-0.436, 0.229, 18.605], [1.566, 4.255, 18.57], [-0.607, 7.816, 19.841], [-2.571, 3.817, 19.866], [-4.609, 9.876, 19.83], [-6.592, 5.822, 19.846], [-2.216, 9.74, 19.898], [-4.203, 5.733, 19.911], [1.773, 7.757, 19.936], [-0.193, 3.744, 19.924], [-3.628, 1.892, 20.823], [-1.638, 5.914, 20.84], [-7.619, 3.917, 20.865], [-5.615, 7.936, 20.812], [-3.108, 7.782, 20.92], [-5.112, 3.753, 20.892], [0.857, 5.786, 20.911], [-1.12, 1.769, 20.848], [1.06, 8.196, 22.218], [-0.893, 4.253, 22.196], [-2.966, 10.138, 22.13], [-4.994, 6.183, 22.121], [-1.324, 8.254, 22.281], [-3.34, 4.297, 22.233], [2.662, 6.289, 22.224], [0.642, 2.271, 22.208]]}, "structure_relaxed_in_r2scan": {"lattice_angstrom": [[4.002, 8.004, 0.0], [-8.004, 4.002, 0.0], [-1.787, 5.394, 38.211]], "species": ["Si", "Si", "Si", "Cr", "Si", "Cr", "Cr", "Cr", "Cr", "Cr", "Si", "Cr", "Si", "Cr", "Si", "Si", "Cr", "P", "Si", "Si", "Si", "Cr", "Cr", "Cr", "P", "P", "P", "P", "In", "In", "In", "In", "In", "P", "P", "P", "P", "P", "Ga", "Ga", "Ga", "Ga", "Ga", "P", "P", "P", "P", "P", "In", "In", "In", "In", "In", "P", "P", "P", "P", "P", "Ga", "Ga", "Ga", "Ga", "Ga", "P", "P", "P", "P", "P", "In", "In", "In", "In", "In", "P", "P", "P", "P", "P", "Ga", "Ga", "Ga", "Ga", "Ga", "P", "P", "P", "P", "P", "In", "In", "In", "In", "In", "P", "P", "P", "P", "P", "Ga", "Ga", "Ga", "Ga", "Ga", "P", "P", "P", "P", "P", "P", "Cr", "Cr", "Cr", "Cr", "Si", "Si", "Si", "Si", "Si", "Si", "Si", "Cr", "Si", "Cr", "Cr", "Cr", "Cr", "Si", "Cr", "Cr", "Si", "Si", "Si", "Cr", "Si", "Si", "Si", "Si", "Cr", "Cr", "Cr", "Cr", "Cr", "Cr", "Cr", "Cr", "Si", "Si", "Si", "Si", "Si", "Si", "Si", "Si", "Cr", "Cr", "Cr", "Cr", "Cr", "Cr", "Cr", "Cr", "Si", "Si", "Si", "Si", "Si", "Si", "Si", "Si", "Cr", "Cr", "Cr", "Cr", "Cr", "Cr", "Cr", "Cr", "Si", "Si", "Si", "Si"], "cartesian_positions_angstrom": [[-4.121, 8.721, -14.999], [-0.083, 6.717, -15.016], [-2.137, 2.725, -15.001], [-4.65, 2.836, -14.844], [-6.135, 4.686, -14.906], [1.373, 4.904, -14.831], [-0.67, 0.911, -14.835], [-2.592, 6.763, -15.052], [-2.811, 4.385, -13.587], [-0.806, 8.372, -13.661], [-0.473, 4.34, -13.598], [3.207, 6.431, -13.556], [1.502, 8.384, -13.542], [1.258, 2.509, -13.566], [-2.44, 10.358, -13.428], [-4.389, 6.268, -13.413], [-3.322, 8.352, -12.453], [-5.653, 8.455, -12.737], [-1.756, 6.317, -12.814], [-3.816, 2.293, -12.68], [-7.604, 4.426, -12.713], [0.714, 6.332, -12.381], [-1.362, 2.37, -12.388], [-5.179, 4.243, -12.294], [2.49, 7.844, -11.496], [0.588, 3.832, -11.413], [-2.968, 4.126, -11.336], [-1.163, 7.986, -11.343], [-1.92, 10.5, -10.222], [-5.964, 5.762, -10.144], [1.914, 5.906, -9.755], [-2.01, 2.031, -9.739], [-2.048, 5.977, -9.744], [-3.905, 9.99, -8.48], [-0.102, 10.032, -8.354], [0.1, 1.972, -8.352], [-4.112, 6.083, -8.312], [-0.054, 5.988, -8.197], [-4.013, 4.032, -7.038], [-3.984, 8.056, -7.046], [-0.015, -0.03, -7.076], [0.02, 3.938, -6.976], [-0.033, 8.058, -6.99], [-6.021, 3.996, -5.727], [2.029, 4.015, -5.707], [2.0, 8.003, -5.731], [-2.01, 3.994, -5.716], [-2.021, 8.014, -5.697], [-2.001, 10.005, -4.164], [-6.003, 6.003, -4.164], [2.001, 6.003, -4.164], [-2.001, 2.001, -4.164], [-2.001, 6.003, -4.164], [0.0, 10.005, -2.616], [-4.002, 6.003, -2.616], [-4.002, 10.005, -2.616], [0.0, 2.001, -2.616], [0.0, 6.003, -2.616], [-4.002, 4.002, -1.308], [-4.002, 8.004, -1.308], [0.0, 0.0, -1.308], [0.0, 4.002, -1.308], [0.0, 8.004, -1.308], [-6.003, 4.002, 0.0], [2.001, 4.002, 0.0], [2.001, 8.004, 0.0], [-2.001, 4.002, 0.0], [-2.001, 8.004, 0.0], [-2.001, 10.005, 1.549], [-6.003, 6.003, 1.549], [2.001, 6.003, 1.549], [-2.001, 2.001, 1.549], [-2.001, 6.003, 1.549], [0.0, 10.005, 3.098], [-4.002, 6.003, 3.098], [-4.002, 10.005, 3.098], [0.0, 2.001, 3.098], [0.0, 6.003, 3.098], [-4.002, 4.002, 4.406], [-4.002, 8.004, 4.406], [0.0, 0.0, 4.406], [0.0, 4.002, 4.406], [0.0, 8.004, 4.406], [-6.01, 4.026, 5.664], [2.015, 4.071, 5.747], [2.019, 7.936, 5.732], [-2.001, 4.019, 5.692], [-2.015, 7.948, 5.686], [-1.987, 9.994, 7.128], [-6.018, 6.029, 7.209], [-2.02, 1.986, 7.177], [-1.958, 5.988, 7.306], [1.962, 6.007, 7.447], [-0.05, 2.268, 8.712], [-4.032, 5.652, 8.73], [-0.028, 9.712, 8.652], [-3.825, 10.206, 8.829], [-0.067, 6.09, 9.001], [-7.718, 4.303, 9.856], [-4.171, 3.587, 9.955], [-0.269, 4.094, 10.252], [-0.327, 8.083, 10.419], [-4.115, 7.087, 10.545], [-2.927, 9.064, 10.544], [-5.938, 4.177, 11.373], [1.642, 3.736, 11.657], [2.913, 7.955, 11.714], [-2.918, 2.583, 11.837], [-2.453, 5.926, 11.819], [-3.005, 10.322, 12.656], [-1.104, 4.16, 12.713], [-5.056, 6.105, 12.733], [0.922, 8.372, 12.764], [-1.561, 8.276, 12.948], [2.338, 6.267, 12.977], [0.447, 2.259, 13.047], [-3.585, 4.302, 13.215], [0.054, 6.121, 13.754], [-3.933, 8.043, 13.865], [-5.961, 4.055, 13.844], [-4.418, 2.213, 13.889], [-1.862, 2.091, 13.928], [1.584, 4.266, 13.877], [-0.466, 0.217, 13.939], [-2.432, 6.251, 14.026], [-0.6, 7.869, 15.181], [-2.241, 9.734, 15.237], [-4.581, 9.916, 15.12], [-6.562, 5.848, 15.164], [1.734, 7.793, 15.251], [-4.222, 5.736, 15.334], [-0.162, 3.76, 15.319], [-2.494, 3.845, 15.259], [-3.644, 1.947, 16.168], [-1.579, 5.961, 16.237], [-7.634, 3.991, 16.188], [-5.59, 7.974, 16.153], [-3.108, 7.746, 16.253], [-5.168, 3.731, 16.293], [0.891, 5.784, 16.213], [-1.164, 1.794, 16.272], [1.064, 8.263, 17.555], [-0.952, 4.249, 17.598], [-2.943, 10.266, 17.515], [-4.957, 6.248, 17.545], [-1.327, 8.305, 17.616], [-3.342, 4.304, 17.612], [2.679, 6.298, 17.582], [0.669, 2.309, 17.582], [0.15, 6.141, 18.519], [-1.854, 2.133, 18.582], [-3.861, 8.12, 18.517], [-5.883, 4.124, 18.558], [-4.338, 2.236, 18.631], [-2.36, 6.237, 18.625], [-0.402, 0.26, 18.575], [1.624, 4.257, 18.619], [-0.587, 7.823, 19.92], [-2.659, 3.838, 19.923], [-4.592, 9.808, 19.883], [-6.614, 5.893, 19.871], [-2.192, 9.783, 19.949], [-4.22, 5.802, 19.919], [1.816, 7.791, 19.976], [-0.226, 3.806, 19.969], [-3.597, 1.88, 20.958], [-1.67, 5.928, 20.951], [-7.582, 3.933, 20.806], [-5.661, 7.953, 20.916], [-3.119, 7.806, 20.932], [-5.044, 3.804, 20.945], [0.82, 5.85, 20.97], [-1.063, 1.799, 20.992], [1.097, 8.12, 22.343], [-0.948, 4.16, 22.264], [-3.004, 10.261, 22.248], [-4.877, 6.181, 22.21], [-1.337, 8.332, 22.337], [-3.286, 4.288, 22.385], [2.65, 6.183, 22.302], [0.722, 2.278, 22.313]]}}], "notes_on_the_results": {"notes": ["in cell 1 the two interfaces together are rich in the semiconductor's anions, as the search could choose among a face's endings and add atoms; a real contact with fewer to draw on could have another barrier", "the relaxation of cell 1 stopped before it had settled, so those values aren't a fully relaxed interface's", "the search could add or remove atoms at the chemical potentials given, as if from a reservoir, and the interface energy includes what that gained; had the two crystals been their only source, with pure elements left over or the alloy's proportions shifted, the same cells would give 1.77 J/m², or less if those elements reacted in turn", "along (001) this ordered alloy is a stack of pure planes, and the search tried only three of each face's four endings, so which parent compound's layer meets the contact, and a surplus of up to a plane, may come from that limit or from only a slight preference"]}, "run_times": ["structure search with the learned potential PET-MAD, 4 runs (181 to 194 atoms): 1,257 to 1,313 s each on 16 vCPUs (AMD EPYC).", "r²SCAN relaxation in our DFT code (181 atoms): 9,883 s on 16 vCPUs (Intel Xeon).", "r²SCAN single point in our DFT code (181 atoms): 5,672 s on 60 vCPUs (Intel Xeon).", "r²SCAN relaxation in our DFT code, with no result: 10,558 s on 16 vCPUs (AMD EPYC)."]}